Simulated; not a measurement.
{"series": "Interstitials at the Frank partial of vacancy type in Si", "what_changes": "the defect", "about": "These values are gathered from the members' own records, and the series may have further members that aren't given here. A pair of members is compared in the methods that have both. The methods disagree on it if two put it in opposite orders, each by more than any stated margin, and it's otherwise too close to tell if one is within that margin. Signs are counted likewise. A percentage is null where the mean size is within the margin. Agreement between methods doesn't show that they're right.", "quantities": [{"quantity": "the binding energy at the best place found, with the Fermi level at mid-gap unless a note says otherwise, in eV (positive for attraction)", "methods_and_checks": ["Plane-wave PAW DFT, on periodic arrays of dislocations 1 to 4 nm apart. r²SCAN relaxed the structures, and the other methods are single points. This kind of calculation missed its small check against measurements. In Si, r²SCAN binds neutral O 44% and neutral B 90% more strongly than measured, and neutral Au 53% more weakly, though measurements average over sites. A weaker check of sites, mostly against images of nitride alloys, passed with 9 of 10: in eight cases in GaN, AlN and diamond (four from one experiment) r²SCAN puts the solute on the observed side of the core, as its size alone would, and in GaN it picks the dislocation that gathers more Al, but not the one that gathers more Mg. Binding energies in other hosts, and the charge levels, are unchecked."], "members": [{"member": "H", "note": "Its charge is 0 at the core and +1 in the perfect crystal.", "r²SCAN": 0.82, "HSE06": 0.72, "dielectric-dependent r²SCAN hybrid": 0.84}, {"member": "He", "r²SCAN": 0.42, "HSE06": 0.4, "dielectric-dependent r²SCAN hybrid": 0.42}, {"member": "Li", "note": "Its charge is +1 at the core and +1 in the perfect crystal.", "r²SCAN": 0.25, "HSE06": 0.24, "dielectric-dependent r²SCAN hybrid": 0.24}, {"member": "Be", "note": "Its charge is 0 at the core and +1 in the perfect crystal.", "r²SCAN": 1.17, "HSE06": 1.21, "dielectric-dependent r²SCAN hybrid": 1.17}, {"member": "B", "note": "Its charge is −1 at the core and +1 in the perfect crystal.", "r²SCAN": 2.3, "HSE06": 2.24, "dielectric-dependent r²SCAN hybrid": 2.37}, {"member": "C", "r²SCAN": 2.58, "HSE06": 2.72, "dielectric-dependent r²SCAN hybrid": 2.65}, {"member": "N", "r²SCAN": 2.48, "HSE06": 2.49, "dielectric-dependent r²SCAN hybrid": 2.51}, {"member": "O", "HSE06": 1.43, "dielectric-dependent r²SCAN hybrid": 1.45}, {"member": "F", "note": "Its charge is +1 at the core and +1 in the perfect crystal.", "r²SCAN": 1.21, "HSE06": 1.21, "dielectric-dependent r²SCAN hybrid": 1.23}, {"member": "Na", "note": "Its charge is +1 at the core and +1 in the perfect crystal.", "r²SCAN": 0.97, "HSE06": 0.94, "dielectric-dependent r²SCAN hybrid": 0.96}, {"member": "Mg", "note": "Its charge is 0 at the core and +2 in the perfect crystal.", "r²SCAN": 1.15, "HSE06": 1.04, "dielectric-dependent r²SCAN hybrid": 1.11}, {"member": "Al", "note": "Its charge is 0 at the core and +1 in the perfect crystal.", "r²SCAN": 1.59, "dielectric-dependent r²SCAN hybrid": 1.67}, {"member": "Si", "note": "Its charge is 0 at the core and +2 in the perfect crystal. Its record lists doubts.", "r²SCAN": 2.82, "HSE06": 2.82, "dielectric-dependent r²SCAN hybrid": 2.93}, {"member": "S", "r²SCAN": 2.29, "HSE06": 2.28, "dielectric-dependent r²SCAN hybrid": 2.34}, {"member": "Cl", "note": "Its charge is +1 at the core and +1 in the perfect crystal.", "r²SCAN": 2.23, "HSE06": 2.21, "dielectric-dependent r²SCAN hybrid": 2.27}, {"member": "Ar", "note": "Its charge is +1 at the core and 0 in the perfect crystal.", "r²SCAN": 2.75, "HSE06": 2.54, "dielectric-dependent r²SCAN hybrid": 2.76}, {"member": "K", "note": "Its charge is +1 at the core and +1 in the perfect crystal.", "r²SCAN": 4.31, "HSE06": 4.19, "dielectric-dependent r²SCAN hybrid": 4.34}, {"member": "Ca", "note": "Its charge is +1 at the core and +2 in the perfect crystal.", "r²SCAN": 2.07, "HSE06": 1.89, "dielectric-dependent r²SCAN hybrid": 2.06}, {"member": "Ti", "note": "Its charge is +1 at the core and +1 in the perfect crystal.", "r²SCAN": 0.65, "HSE06": 0.63, "dielectric-dependent r²SCAN hybrid": 0.61}, {"member": "V", "note": "Its charge is +1 at the core and +1 in the perfect crystal.", "r²SCAN": 0.72, "HSE06": 0.61, "dielectric-dependent r²SCAN hybrid": 0.65}, {"member": "Cr", "note": "Its charge is +1 at the core and +1 in the perfect crystal.", "r²SCAN": 0.52, "HSE06": 0.49, "dielectric-dependent r²SCAN hybrid": 0.51}, {"member": "Mn", "note": "Its charge is +1 at the core and +1 in the perfect crystal.", "r²SCAN": 0.71, "HSE06": 0.73, "dielectric-dependent r²SCAN hybrid": 0.74}, {"member": "Fe", "note": "Its charge is +1 at the core and +1 in the perfect crystal. Its record lists doubts.", "r²SCAN": 0.53, "HSE06": 0.43, "dielectric-dependent r²SCAN hybrid": 0.48}, {"member": "Co", "note": "Its charge is +1 at the core and +1 in the perfect crystal. Its record lists doubts.", "r²SCAN": 0.43, "HSE06": 0.27, "dielectric-dependent r²SCAN hybrid": 0.34}, {"member": "Ni", "r²SCAN": 0.69, "HSE06": 0.66, "dielectric-dependent r²SCAN hybrid": 0.68}, {"member": "Cu", "note": "Its charge is +1 at the core and +1 in the perfect crystal.", "r²SCAN": 0.52, "HSE06": 0.41, "dielectric-dependent r²SCAN hybrid": 0.49}, {"member": "Zn", "note": "Its charge is 0 at the core and +1 in the perfect crystal.", "r²SCAN": 1.43}, {"member": "Ga", "note": "Its charge is 0 at the core and +1 in the perfect crystal.", "r²SCAN": 1.6, "HSE06": 1.55, "dielectric-dependent r²SCAN hybrid": 1.65}, {"member": "Ge", "note": "Its charge is 0 at the core and +2 in the perfect crystal.", "r²SCAN": 2.79, "HSE06": 2.79, "dielectric-dependent r²SCAN hybrid": 2.9}, {"member": "As", "note": "Its charge is +1 at the core and 0 in the perfect crystal.", "r²SCAN": 2.76, "HSE06": 2.84, "dielectric-dependent r²SCAN hybrid": 2.85}, {"member": "Zr", "note": "Its charge is 0 at the core and +1 in the perfect crystal.", "r²SCAN": 1.81, "HSE06": 1.78, "dielectric-dependent r²SCAN hybrid": 1.81}, {"member": "Mo", "r²SCAN": 1.13, "HSE06": 1.14, "dielectric-dependent r²SCAN hybrid": 1.13}, {"member": "Ru"}, {"member": "Pd", "r²SCAN": 1.09, "HSE06": 1.06, "dielectric-dependent r²SCAN hybrid": 1.1}, {"member": "Ag", "note": "Its charge is 0 at the core and +1 in the perfect crystal.", "r²SCAN": 1.3, "HSE06": 1.14, "dielectric-dependent r²SCAN hybrid": 1.26}, {"member": "La", "note": "Its charge is +1 at the core and +1 in the perfect crystal.", "r²SCAN": 4.11, "HSE06": 4.08, "dielectric-dependent r²SCAN hybrid": 4.23}, {"member": "Hf", "note": "Its charge is 0 at the core and +1 in the perfect crystal.", "r²SCAN": 1.86, "HSE06": 1.92, "dielectric-dependent r²SCAN hybrid": 1.88}, {"member": "Ta", "r²SCAN": 1.63, "dielectric-dependent r²SCAN hybrid": 1.68}, {"member": "W"}, {"member": "Pt", "r²SCAN": 2.0, "HSE06": 1.9, "dielectric-dependent r²SCAN hybrid": 1.94}, {"member": "Au", "note": "Its charge is 0 at the core and +1 in the perfect crystal.", "r²SCAN": 2.26, "HSE06": 2.13, "dielectric-dependent r²SCAN hybrid": 2.23}]}]}